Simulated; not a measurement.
{"formula": "ErCu4Ag", "space_group": "F-43m", "property": "phonon spectrum", "method": {"name": "harmonic phonons by finite displacements in r²SCAN", "program": "Our DFT code for the forces and phonopy 4.13 for the interpolation, with our own scripts for the force constants and sums", "known_error": "In our tests on crystals that r²SCAN makes metals without moments, the entropy at 298 K was typically 2% from the measured one and at worst 13% too low (13 crystals), the highest optical frequency at Γ, without any longitudinal shift, typically 4% and at worst 14% (14), and the zone's boundary wasn't tested."}, "notes": ["The force constants are from frozen waves at 6 distinct wavevectors, on a superlattice that is at least 14 Å across.", "The electrons are smeared by 0.15 eV, which weakens any anomaly that comes from the Fermi surface.", "The sums over the modes are given whether or not the crystal survives to each temperature, and leave out anharmonicity, thermal expansion and the electrons' part.", "The sums also lack the part of the 4f electrons that are held in the core.", "The k-points can move a metal's low modes far: in our tests a denser mesh raised one by half in one metal, and made a large imaginary one real in another.", "An instability that the Fermi surface causes between the calculated wavevectors could be missed, as could a weak one to a uniform strain.", "The Debye temperature is that of a Debye spectrum with the same mean frequency, and can lie far from the usual one, which rests on the sound waves.", "The dispersion's lines are in the reciprocal axes of the conventional cell, and run from Γ up to the wave that doubles the primitive cell. A point with * is interpolated, which is least sure for the lowest branches, and can make a real mode imaginary.", "Our tests of these vibrations against measurement had no crystal with a partly filled 4f shell in the core.", "The remaining notes are on the crystal's structure and ground state.", "Er is calculated as trivalent, with its 4f electrons held in the core, so their moment and levels are left out. Its PAW file is pslibrary's, regenerated with an added f projector that was set by agreement with VASP."], "values": {"has_imaginary_modes": false, "highest_frequency_cm-1": 288, "optical_frequencies_at_gamma_cm-1": [112, 112, 112, 123, 123, 123, 124, 124, 124, 169, 169, 210, 210, 210, 288], "frequencies_at_zone_boundary_cm-1": {"L": [72, 72, 90, 90, 96, 116, 116, 118, 121, 153, 153, 160, 160, 165, 202, 202, 206, 268], "X": [82, 82, 102, 102, 102, 102, 106, 106, 133, 152, 169, 169, 170, 170, 179, 179, 239, 243]}, "dispersion_cm-1": {"(ζ, 0, 0)": {"ζ = 0": [0, 0, 0, 112, 112, 112, 123, 123, 123, 124, 124, 124, 169, 169, 210, 210, 210, 288], "ζ = 1/4*": [28, 28, 49, 111, 111, 112, 121, 121, 123, 124, 128, 128, 168, 173, 209, 209, 212, 285], "ζ = 1/2": [53, 53, 87, 107, 107, 109, 117, 117, 126, 131, 140, 140, 164, 180, 203, 203, 217, 275], "ζ = 3/4*": [73, 73, 101, 104, 104, 104, 111, 111, 130, 151, 155, 155, 157, 180, 191, 191, 226, 259], "ζ = 1": [82, 82, 102, 102, 102, 102, 106, 106, 133, 152, 169, 169, 170, 170, 179, 179, 239, 243]}, "(ζ, ζ, 0)": {"ζ = 0": [0, 0, 0, 112, 112, 112, 123, 123, 123, 124, 124, 124, 169, 169, 210, 210, 210, 288], "ζ = 1/4*": [35, 39, 68, 108, 110, 112, 120, 121, 123, 124, 129, 137, 169, 174, 207, 207, 212, 282], "ζ = 1/2": [65, 72, 95, 101, 105, 113, 117, 127, 128, 131, 142, 155, 166, 178, 197, 199, 216, 266], "ζ = 3/4*": [80, 85, 93, 102, 103, 108, 113, 125, 134, 142, 155, 158, 175, 176, 185, 189, 231, 250], "ζ = 1": [82, 82, 102, 102, 102, 102, 106, 106, 133, 152, 169, 169, 170, 170, 179, 179, 239, 243]}, "(ζ, ζ, ζ)": {"ζ = 0": [0, 0, 0, 112, 112, 112, 123, 123, 123, 124, 124, 124, 169, 169, 210, 210, 210, 288], "ζ = 1/8*": [23, 23, 44, 111, 111, 112, 122, 122, 123, 126, 126, 127, 170, 170, 209, 209, 211, 286], "ζ = 1/4*": [43, 43, 81, 107, 107, 110, 119, 119, 121, 133, 133, 140, 171, 171, 206, 206, 211, 279], "ζ = 3/8*": [61, 61, 95, 98, 98, 114, 116, 116, 121, 144, 144, 156, 167, 167, 203, 203, 208, 271], "ζ = 1/2": [72, 72, 90, 90, 96, 116, 116, 118, 121, 153, 153, 160, 160, 165, 202, 202, 206, 268]}}, "density_of_states": {"bin_width_cm-1": 20, "percent_of_modes": [0, 1, 2, 7, 9, 23, 14, 10, 13, 8, 7, 2, 2, 3, 0]}, "mean_frequency_cm-1": 143, "mean_frequency_by_element_cm-1": {"Er": 105, "Cu": 162, "Ag": 102}, "debye_temperature_of_the_mean_frequency_K": 273, "widest_gap_cm-1": 0, "zero_point_energy_meV_per_atom": 26.5, "vibrational_free_energy_meV_per_atom": {"50 K": 26, "100 K": 22, "200 K": 0, "298 K": -33, "600 K": -177, "1000 K": -427}, "vibrational_entropy_J_per_K_mol_atoms": {"50 K": 3.8, "100 K": 13.0, "200 K": 27.2, "298 K": 36.6, "600 K": 53.6, "1000 K": 66.3}, "isochoric_heat_capacity_J_per_K_mol_atoms": {"50 K": 8.6, "100 K": 17.7, "200 K": 22.7, "298 K": 23.9, "600 K": 24.7, "1000 K": 24.8}, "isochoric_specific_heat_at_298_K_J_per_g_K": 0.271, "mean_on_site_force_constant_N_per_m": {"Er": 120, "Cu": 108, "Ag": 69}, "rms_displacement_along_one_axis_at_298_K_Å": {"Er": 0.077, "Cu": 0.083, "Ag": 0.09}, "rms_displacement_along_one_axis_at_0_K_Å": {"Er": 0.033, "Cu": 0.043, "Ag": 0.04}}, "structure": {"cell": {"a": 7.041}, "sites": [["Er", "4a", 0, 0, 0], ["Cu", "16e", 0.6241, 0.6241, 0.6241], ["Ag", "4c", 0.25, 0.25, 0.25]], "relaxed_in": "r²SCAN", "starting_structure": "a calculated one from the Materials Project"}, "ground_state": {"method": "r²SCAN", "program": "our DFT code", "energy_above_hull_meV_per_atom": 0, "magnetic_order_without_4f_moments": "none"}, "notes_on_the_results": {"notes": ["The zone's boundary is listed only where a wave doubles the cell. The softest mode there has 55% of its kinetic energy on Er, 25% on Ag and 20% on Cu, and moves the atoms mostly across the wavevector. Er moves furthest.", "The spectrum has no gap wider than 6 cm⁻¹."]}, "run_times": {"this_property": ["Our DFT code, r²SCAN single point (6 atoms, 1,024 k-points): 19 s on 4 vCPUs (Intel Xeon).", "Our DFT code, r²SCAN single point, 24 runs: from 15 s (6 atoms, 1,024 k-points) to 5.8 min (24 atoms, 256 k-points) on 16 vCPUs, summing to 42 min.", "phonopy, phonon spectrum and thermal properties from given force constants (6 atoms): 2 s on 4 vCPUs (AMD EPYC).", "phonopy, phonon density of states from given force constants (6 atoms): 2 s on 4 vCPUs (AMD EPYC).", "phonopy, phonon dispersion from given force constants (6 atoms): 1 s on 4 vCPUs (AMD EPYC).", "Together these used 11 vCPU-hours."]}}